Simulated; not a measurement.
{"formula": "Y2WO3(SeO3)3", "space_group": "P-1", "property": "electric field gradients and quadrupole couplings", "method": {"name": "r²SCAN", "program": "dft", "known_error": "In our tests on 74 crystals, 83 quadrupole couplings of various elements lay typically 10% from the measured ones, and within 25% four times in five, though small ones can be far off."}, "notes": ["The gradients are for atoms at rest. Vzz is the tensor's principal value of largest size. A coupling is the size of eQVzz/h, for the isotope's tabulated quadrupole moment Q (Stone, IAEA, INDC(NDS)-0833, 2021). A site's number counts its element's sites in the structure's order.", "Spin–orbit coupling is left out, which can move the gradients at and beside W. In our tests it moved some heavy elements' by next to nothing, and Bi's in Bi₂Se₃ by over half.", "We haven't compared a gradient at W with measurement, so the known error doesn't cover it.", "The remaining notes are on the crystal's structure and ground state.", "In a wide-gap oxide of Ti, V, Nb, Ta, Mo or W, the gap in r²SCAN is typically 0 to 15% below the measured edge of absorption, by our tests."], "values": {"sites": {"Y1": {"Vzz_1e21_V_per_m2": -2.67, "asymmetry": 0.71}, "Y2": {"Vzz_1e21_V_per_m2": 6.38, "asymmetry": 0.36}, "W": {"Vzz_1e21_V_per_m2": 24.3, "asymmetry": 0.71}, "Se1": {"Vzz_1e21_V_per_m2": -37.8, "asymmetry": 0.26}, "Se2": {"Vzz_1e21_V_per_m2": -36.0, "asymmetry": 0.12}, "Se3": {"Vzz_1e21_V_per_m2": -38.9, "asymmetry": 0.22}, "O1": {"Vzz_1e21_V_per_m2": 13.8, "asymmetry": 0.17, "Vzz_axis": "towards a neighbouring Se", "isotope": "17O", "quadrupole_coupling_size_MHz": 8.54, "highest_NQR_line_MHz": 2.55}, "O2": {"Vzz_1e21_V_per_m2": 13.7, "asymmetry": 0.33, "Vzz_axis": "towards a neighbouring Se", "isotope": "17O", "quadrupole_coupling_size_MHz": 8.48, "highest_NQR_line_MHz": 2.49}, "O3": {"Vzz_1e21_V_per_m2": 13.1, "asymmetry": 0.21, "Vzz_axis": "towards a neighbouring Se", "isotope": "17O", "quadrupole_coupling_size_MHz": 8.09, "highest_NQR_line_MHz": 2.41}, "O4": {"Vzz_1e21_V_per_m2": 14.5, "asymmetry": 0.21, "Vzz_axis": "towards a neighbouring Se", "isotope": "17O", "quadrupole_coupling_size_MHz": 9.0, "highest_NQR_line_MHz": 2.68}, "O5": {"Vzz_1e21_V_per_m2": 13.1, "asymmetry": 0.4, "Vzz_axis": "towards a neighbouring Se", "isotope": "17O", "quadrupole_coupling_size_MHz": 8.12, "highest_NQR_line_MHz": 2.36}, "O6": {"Vzz_1e21_V_per_m2": -1.72, "asymmetry": 0.5, "Vzz_axis": "at 84° to its shortest bond (to W)", "isotope": "17O", "quadrupole_coupling_size_MHz": 1.06, "highest_NQR_line_MHz": 0.306}, "O7": {"Vzz_1e21_V_per_m2": 13.7, "asymmetry": 0.2, "Vzz_axis": "towards a neighbouring Se", "isotope": "17O", "quadrupole_coupling_size_MHz": 8.5, "highest_NQR_line_MHz": 2.53}, "O8": {"Vzz_1e21_V_per_m2": 1.49, "asymmetry": 0.48, "Vzz_axis": "at 38° to its shortest bond (to W)", "isotope": "17O", "quadrupole_coupling_size_MHz": 0.924, "highest_NQR_line_MHz": 0.266}, "O9": {"Vzz_1e21_V_per_m2": 13.9, "asymmetry": 0.32, "Vzz_axis": "towards a neighbouring Se", "isotope": "17O", "quadrupole_coupling_size_MHz": 8.58, "highest_NQR_line_MHz": 2.52}, "O10": {"Vzz_1e21_V_per_m2": 13.8, "asymmetry": 0.12, "Vzz_axis": "towards a neighbouring Se", "isotope": "17O", "quadrupole_coupling_size_MHz": 8.54, "highest_NQR_line_MHz": 2.56}, "O11": {"Vzz_1e21_V_per_m2": 13.7, "asymmetry": 0.11, "Vzz_axis": "towards a neighbouring Se", "isotope": "17O", "quadrupole_coupling_size_MHz": 8.51, "highest_NQR_line_MHz": 2.55}, "O12": {"Vzz_1e21_V_per_m2": 1.72, "asymmetry": 0.67, "Vzz_axis": "at 49° to its shortest bond (to W)", "isotope": "17O", "quadrupole_coupling_size_MHz": 1.07, "highest_NQR_line_MHz": 0.298}}}, "structure": {"cell": {"a": 6.518, "b": 7.101, "c": 10.737, "alpha": 84.99, "beta": 73.38, "gamma": 86.36}, "sites": [["Y", "2i", 0.2062, 0.1824, 0.1668], ["Y", "2i", 0.2681, 0.3615, 0.4918], ["W", "2i", 0.2765, 0.1043, 0.7929], ["Se", "2i", 0.2025, 0.6603, 0.2167], ["Se", "2i", 0.2105, 0.8588, 0.5071], ["Se", "2i", 0.3416, 0.6346, 0.8574], ["O", "2i", 0.0412, 0.1918, 0.3927], ["O", "2i", 0.0571, 0.8728, 0.1965], ["O", "2i", 0.0818, 0.6007, 0.3819], ["O", "2i", 0.1006, 0.4998, 0.1485], ["O", "2i", 0.1773, 0.8286, 0.8196], ["O", "2i", 0.2144, 0.1648, 0.9552], ["O", "2i", 0.2807, 0.0372, 0.5849], ["O", "2i", 0.3079, 0.3256, 0.7001], ["O", "2i", 0.3572, 0.6624, 0.5414], ["O", "2i", 0.4275, 0.3483, 0.2703], ["O", "2i", 0.4473, 0.7258, 0.9626], ["O", "2i", 0.452, 0.9778, 0.2328]], "relaxed_in": "r²SCAN", "starting_structure": "a guess, made by putting other elements into another crystal's structure, and relaxing or resizing it with learned potentials"}, "ground_state": {"method": "r²SCAN", "program": "dft", "energy_above_hull_meV_per_atom": 0, "magnetic_order": "none"}, "notes_on_the_results": {"notes": ["By Löwdin's projections, O10's p orbital along the axis of Vzz holds 1.41 electrons, and the two across it 1.78 each on average; O4's p orbital along the axis of Vzz holds 1.39 electrons, and the two across it 1.78 each on average; O9's p orbital along the axis of Vzz holds 1.40 electrons, and the two across it 1.78 each on average. These counts move charge from anions to cations, so they compare only between sites with like neighbours, and to about 0.03 electron. In our tests such counts followed large changes of a gradient, but not always those of about 10%."]}, "run_times": {"this_property": ["r²SCAN single point with electric field gradients (36 atoms, 90 k-points): 27 s on 16 vCPUs (AMD EPYC).", "r²SCAN single point (36 atoms, 90 k-points): 40 s on 16 vCPUs (AMD EPYC).", "Together these used 18 vCPU-minutes."]}}